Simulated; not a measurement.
{"defect": "interstitial H", "place": "1.1 Å from the electrode's outer plane at interface 1", "stack": "amorphous Al₂O₃ between Ru(0001) electrodes", "series": ["Interstitial H, in a stack of amorphous Al₂O₃ between Ru(0001) electrodes, by its depth", "Interstitials at interface 1, in a stack of amorphous Al₂O₃ between Ru(0001) electrodes, by the element", "Interstitial H at the interface, for amorphous Al₂O₃ between electrodes, by the electrode"], "model": "The clean cell has 215 atoms and an area of 95 Å², with sides of 9.8 and 9.8 Å. It repeats the electrode and the oxide with no vacuum, so it's a shorted capacitor with two interfaces, whose outer planes of metal are 18.9 Å apart. The electrode is 5 atomic planes of hcp Ru(0001). It has r²SCAN's lattice. The oxide has its exact formula, with no further oxygen for the electrode. So thin a glass lies partly in layers along the electrodes. The learned potential PET-MAD melted the oxide and cooled it over 19 ps to its bulk's density, with springs that kept the electrode whole and the layers from mixing. r²SCAN took the lowest of 3 such stacks, tried 14 local disturbances on it (none of the last round lowered it by over 0.06 eV), and relaxed its atoms and period. It is one model, and a real interface has many structures. A barrier comes from a straight line through the oxide's inner potentials, extended towards the metal, though in a glass they can bend. ", "method": "Plane-wave PAW DFT, with waves that fade out about a cutoff of 510 eV and end at 561, a shifted 2×2×1 k-mesh and 0.2 eV of Gaussian smearing, extrapolated to none. The meta-GGA r²SCAN relaxed all the atoms. The screened hybrid HSE06, the meta-GGA LAK and the GGA PBEsol are single points on its structures. Each functional's last run had a search for lower electronic states, and a free spin unless a note says otherwise. A hybrid gives the oxide the widest gap of these, and is the least suited to the metal. The learned potential PET-MAD tried it in 14 voids of this region, and relaxed 21 more starts around the best. r²SCAN relaxed 5 of the resulting forms. Before r²SCAN's lowest form was chosen, another learned potential relaxed 64 distortions of the best so far, and r²SCAN relaxed 3 of the new forms that it gave. The lattice is the clean stack's. Every formation energy includes r²SCAN's step to a 4×4×1 mesh, which is +0.01 eV. The oxide's band edges are its bulk's in the same functional, lined up by the potential at its inner atoms. A glass's lie in the tails of its bands. The cell is neutral, so any charge on the defect comes from the electrodes, whose Fermi level sets it. Every value is for this cell's 10.5 × 10¹³ defects per cm², with no correction to a lone defect. Inside the oxide that density favours smaller charges, lowers a positive defect's levels and raises a negative one's. No value has vibrations or temperature.", "known_errors": "Against 10 measured barriers for electrons, in stacks with stoichiometric interfaces, HSE06 was 1.34 eV off on average (42% of their size), mostly too low. That failed our check, as it did no better between like cases than predicting no change. Against 8 measured barriers for electrons, in stacks with oxidised interfaces, HSE06 was 0.80 eV off on average (25% of their size), mostly too low. That failed our check, as it did no better between like cases than predicting no change. A defect's shift of the barrier had the measured sign in 9 of 9 cases in HSE06, as a median over sites, though 7 of those medians were under 0.1 eV. No formation energy or size of a shift was checked. Where this model's barriers differ from a real gate's, a defect inside the oxide can take another charge there, and its energy differs by about its charge times that. In r²SCAN, doubling the cell's area (at one k-point) lowered the formation energies of charged defects inside the oxide by 0.07 to 0.21 eV in HfO₂ (four cases, averaging 3.5% of their mean size) and by 0.4 to 0.5 eV in SiO₂ (three, 23%). It moved two in amorphous Al₂O₃ by −0.1 and +0.7 eV, the second of which had rebuilt the small cell's glass, and two at an interface by up to 0.06 eV. A harder search, from other random starts, agreed within 0.02 eV in 22 of 23 sampled cases, and lowered one O vacancy in a glass by 1.4 eV (23%). Both used only PET-MAD. Further starts from another learned potential lowered 5 of 50 cases by over 0.1 eV, by a median of 0.4 eV (19%) and up to 4.8, and the method says whether this case had those. No search annealed, so a lower form can still be missed, above all in a glass.", "notes": ["With a free spin HSE06 makes a false magnet of this electrode (0.30 μB on its average atom), so its values here have no spin."], "conventions": "A formation energy exchanges atoms with H₂ molecules. Edges and peaks count from the Fermi level, and the near atoms' places from the defect, with z rising through the oxide from interface 1 to 2. The barrier runs from the Fermi level to the oxide's conduction edge. The bands' shift fades towards a far electrode because the two are shorted. The barrier's shift follows that of the bands back to the nearer interface, and a positive one raises the electrode's effective work function. A peak is one in the density of Kohn–Sham states on the oxide's atoms near the defect, between −5 and +2.8 eV, and isn't a charge transition level. An orbital of both spins that lay wholly on those atoms would count as two states.", "formation_energy_eV": {"HSE06": -0.73, "LAK": -0.55, "r²SCAN": -0.66, "PBEsol": -0.81}, "shift_of_that_barrier_eV": {"HSE06": 0.02, "LAK": 0.01, "r²SCAN": 0.0, "PBEsol": 0.0}, "agreement_of_the_functionals": {"formation_energy": "the same sign in all, with a spread of 0.26 eV, or 38% of its mean size", "shift_of_the_barrier": "within 0.02 eV of zero in all, with a spread of 0.02 eV"}, "relaxed_structure": {"r²SCAN": {"bonds_angstrom": {"H216": {"Ru70": 1.89, "Ru66": 1.9, "Ru69": 1.92}}, "largest_move_of_a_host_atom_angstrom": {"within 5 Å": 0.03, "beyond": 0.01}, "near_atoms_angstrom": {"H216": [0.0, 0.0, 0.0], "Ru70": [-1.14, -1.07, -1.06], "Ru66": [1.47, -0.45, -1.11], "Ru69": [-0.34, 1.54, -1.1], "Ru67": [0.78, -2.99, -1.12], "Ru73": [-3.0, 0.87, -1.13], "Ru65": [2.26, 2.18, -1.09], "Ru56": [-1.5, 0.45, -3.15], "Ru52": [1.11, 1.12, -3.14], "Ru53": [0.36, -1.48, -3.19], "O166": [-2.09, -1.17, 2.61], "Al153": [-3.35, -0.74, 1.27], "O103": [-2.16, 2.92, 0.95], "O139": [0.44, -2.9], "Al79": [-1.28, -2.73, 2.68], "O132": [3.71, 1.75, 0.41], "Ru71": [-1.85, -3.63, -1.07]}}}, "other_minima_without_the_electronic_search": {"r²SCAN": [{"eV_higher": 0.08, "bonded_to": "three Ru"}, {"eV_higher": 0.17, "bonded_to": "three Ru"}]}, "electrons": {"HSE06": {"those_edges_as_the_layer_of_defects_shifts_them_eV": {"valence": -3.0}, "peaks_that_it_adds_in_that_gap": "none found", "bader_electrons_gained_by_the_electrode": -0.25, "bader_charges": {"H216": -0.28, "Ru70": 0.0, "Ru66": 0.05, "Ru69": 0.08}, "their_changes_from_the_clean_stack": {"Ru70": 0.08, "Ru66": 0.08, "Ru69": 0.08}, "shift_of_the_oxide's_bands_eV_by_distance_from_that_interface": {"4 Å": 0.01, "7 Å": 0.01, "10 Å": 0.01, "12 Å": 0.01, "15 Å": 0.01}}, "LAK": {"peaks_that_it_adds_in_that_gap": "none found", "bader_electrons_gained_by_the_electrode": -0.33, "bader_charges": {"H216": -0.35, "Ru70": 0.03, "Ru66": 0.07, "Ru69": 0.1}, "their_changes_from_the_clean_stack": {"Ru70": 0.1, "Ru66": 0.11, "Ru69": 0.11}, "spin_on_the_near_atoms_muB": 0.04, "shift_of_the_oxide's_bands_eV_by_distance_from_that_interface": {"4 Å": 0.0, "7 Å": 0.0, "10 Å": 0.01, "12 Å": 0.0, "15 Å": 0.0}}, "r²SCAN": {"peaks_that_it_adds_in_that_gap": "none found", "bader_electrons_gained_by_the_electrode": -0.27, "bader_charges": {"H216": -0.3, "Ru70": 0.01, "Ru66": 0.06, "Ru69": 0.09}, "their_changes_from_the_clean_stack": {"Ru70": 0.09, "Ru66": 0.09, "Ru69": 0.09}, "spin_on_the_near_atoms_muB": 0.0, "shift_of_the_oxide's_bands_eV_by_distance_from_that_interface": {"4 Å": 0.0, "7 Å": 0.0, "10 Å": 0.0, "12 Å": 0.0, "15 Å": 0.0}}, "PBEsol": {"peaks_that_it_adds_in_that_gap": "none found", "bader_electrons_gained_by_the_electrode": -0.23, "bader_charges": {"H216": -0.24, "Ru70": -0.01, "Ru66": 0.04, "Ru69": 0.07}, "their_changes_from_the_clean_stack": {"Ru70": 0.07, "Ru66": 0.07, "Ru69": 0.07}, "spin_on_the_near_atoms_muB": 0.0, "shift_of_the_oxide's_bands_eV_by_distance_from_that_interface": {"4 Å": 0.0, "7 Å": 0.0, "10 Å": 0.0, "12 Å": 0.0, "15 Å": 0.0}}}, "run_times": ["survey of an interstitial's places with the learned potential PET-MAD (216 atoms): 147 s on 16 vCPUs (AMD EPYC).", "search of the defect's forms with the learned potential PET-MAD (216 atoms): 268 s on 16 vCPUs (AMD EPYC).", "relaxation with r²SCAN, 9 runs (215 to 216 atoms): 51 to 366 s each on 16 vCPUs (AMD EPYC, Intel Xeon).", "single point with r²SCAN, 4 runs (215 to 216 atoms): 232 to 869 s each on 16 vCPUs (AMD EPYC).", "relaxations with a learned potential, and not DFT (216 atoms): 6 s on one shared H100.", "single point with HSE06 (215 atoms): 897 s on one H200.", "single point with HSE06, 2 runs (215 to 216 atoms): 46 s each on one H100.", "single point with LAK, 2 runs (215 to 216 atoms): 1,353 to 2,051 s each on 16 vCPUs (AMD EPYC).", "single point with PBEsol, 2 runs (215 to 216 atoms): 260 to 533 s each on 16 vCPUs (AMD EPYC)."]}